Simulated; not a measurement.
{"formula": "C7H6AgF3N2O2", "space_group": "P-1", "property": "band gap under pressure", "method": {"name": "r²SCAN+rVV10, from cells of slightly less and more volume with the shape and atoms relaxed, at 0 K", "program": "dft", "known_error": "In our tests of r²SCAN on nine mostly stiff crystals without moments, the gap's dE/d ln V was on average 1.0 eV from the measured one and its dE/dP 7 meV per GPa, though a soft crystal's error per GPa can be many times that."}, "notes": ["Its molecules, chains or layers are only weakly bound to one another, so the modulus, and any slope per GPa, is rough.", "The remaining notes are on the crystal's structure and ground state.", "r²SCAN+rVV10 puts Cu's and Ag's filled d levels too high, so such a compound's gap is typically 0.6 to 1.1 eV too narrow, and can close."], "caution": "Some of these results are doubtful; see the notes after them.", "values": {"gap_slope_with_pressure_meV_per_GPa": -51.0, "gap_slope_with_log_volume_eV": 1.01, "least_direct_gap_slope_with_log_volume_eV": 0.55, "hydrostatic_bulk_modulus_GPa": 19.8}, "structure": {"cell": {"a": 6.564, "b": 7.67, "c": 8.487, "alpha": 92.15, "beta": 91.76, "gamma": 91.57}, "sites": [["Ag", "2i", 0.2138, 0.46, 0.4789], ["C", "2i", 0.0181, 0.7228, 0.2488], ["C", "2i", 0.0382, 0.2001, 0.8915], ["C", "2i", 0.0598, 0.7517, 0.9723], ["C", "2i", 0.2133, 0.6304, -0.0204], ["C", "2i", 0.2585, 0.5592, 0.1234], ["C", "2i", 0.4027, 0.8096, 0.6475], ["C", "2i", 0.4314, 0.0682, 0.2686], ["O", "2i", 0.2347, 0.8756, 0.6223], ["O", "2i", 0.4566, 0.6561, 0.6218], ["N", "2i", 0.0746, 0.2342, 0.609], ["N", "2i", 0.1616, 0.6023, 0.2553], ["H", "2i", 0.0352, 0.7965, 0.478], ["H", "2i", 0.0174, 0.8072, 0.8609], ["H", "2i", 0.1566, 0.1047, 0.8915], ["H", "2i", 0.1663, 0.1296, 0.6197], ["H", "2i", 0.2909, 0.5876, 0.875], ["H", "2i", 0.3729, 0.461, 0.1359], ["F", "2i", 0.2465, 0.0865, 0.3306], ["F", "2i", 0.4125, 0.1066, 0.1154], ["F", "2i", 0.4769, 0.8992, 0.2749]], "relaxed_in": "r²SCAN+rVV10", "starting_structure": "a measured one from the Crystallography Open Database"}, "ground_state": {"method": "r²SCAN+rVV10", "program": "dft", "energy_above_hull_meV_per_atom": 250, "band_gap_eV": 2.97, "magnetic_order": "none"}, "notes_on_the_results": {"notes": ["With 2% less and more volume (steps of 0.02 in ln V), and the shape and atoms relaxed, the pressure changes by +0.44 and −0.35 GPa, which is a bulk modulus of 19.8 GPa. Each 1% of volume changes a by 0.32%, b by 0.21% and c by 0.46%, and the angles too.", "The r²SCAN+rVV10 gap changes by −21 meV when squeezed and by +19 meV when stretched, so dE/d ln V is 1.01 eV and dE/dP is −51.0 meV per GPa.", "The least direct gap changes by −12 meV when squeezed and by +11 meV when stretched, so its dE/d ln V is 0.55 eV and its dE/dP is −27.8 meV per GPa.", "A slope of under 1 eV in the volume is within the method's error, so even its sign is unsure.", "The remaining notes are on the crystal's structure and ground state.", "Its volume ends 7% smaller than in the measured structure from which it began. The calculation leaves out thermal and zero-point expansion."]}, "run_times": {"this_property": ["r²SCAN+rVV10 relaxation in a fixed cell, 11 runs (42 atoms, 96 k-points): from 23 s (1 step) to 81 s (10 steps) on 16 vCPUs, summing to 11 min.", "r²SCAN+rVV10 single point with band energies, 3 runs (42 atoms, 24 k-points, bands at 46 k-points): 13 to 19 s each on 16 vCPUs (AMD EPYC), summing to 46 s.", "Together these used 3.1 vCPU-hours."]}}